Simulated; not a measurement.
{"step": "CH3CH* + O* → CH2CH* + OH*", "face": "Ru(10-11)", "about": "Part of a network of reactions for the thermal atomic layer deposition of Ru on itself. The slab was cut from the crystal at rev-vdW-DF2's lattice (a = 2.711, c = 4.276 Å), and is 6.5 Å thick, with its lowest 50% of atoms held. In rev-vdW-DF2 its surface energy is 10% above that of the lowest face that was tried, (0001). In rev-vdW-DF2's tests of this slab with Cl, CO and an adatom, a finer k-mesh than the energies' moved an energy of adsorption by up to 0.02 eV (1.0%), a wider cell (where the site was the same) by 0.008 eV (0.4%), and more held layers by 0.09 eV (4.8%), where the percentages are of those energies' mean size.", "method": "Plane-wave PAW DFT in our DFT code. rev-vdW-DF2 made the structures and vibrations, from starts that learned potentials proposed, and r²SCAN+rVV10, optB88-vdW and RPBE are single points on those structures. optB88-vdW is close kin to rev-vdW-DF2, so their agreement shows little, and RPBE has no dispersion, so it binds large fragments too weakly. A star marks what is adsorbed. Each fragment is alone in its cell on a clean face, where a film that grows is crowded and rough. Energies are electronic, with no zero-point energy unless they say so. The slab is Ru56, with its lowest 28 atoms held, in a cell of 0.93 nm² by 22.5 Å, with a dipole correction. Its k-mesh is 2×2 shifted for structures and 3×3 for energies, which are extrapolated from a Gaussian smearing of 0.2 eV. Each energy had a search for lower electronic states. rev-vdW-DF2's also tested for a magnet, and the other methods have spin only where it found one. Wavenumbers are with the slab held still, so by the reduced mass the stretch of a bond to one of its atoms is too low, by up to about half where that atom is much the lighter. Reactants and products are each at their lowest found, and apart, from runs that aren't among those timed here. Atoms count as bonded within 1.22 times the sum of their covalent radii plus 0.1 Å, and hollows of different stacking aren't told apart.", "search": "The learned potential PET-MAD began 18 scans and 40 guesses with the bonds half made, and refined the lowest, which it also tried at 24 other places. Another learned potential climbed from 32 copies of the lowest tops. DFT tried 3 of the lowest paths, and a lower one may exist. Moves between sites and conformers are taken to be faster than the step. One calculator jumped between all these structures, which is the likely cause of any warning on its trajectory's energy.", "known_errors": ["Against 15 barriers of small molecules on Ru, Rh, Ir and NiAl, derived from measurements (three are those of functionals that match molecular beams, one of them RPBE), the mean absolute error was 0.41 eV (46% of the mean size) in rev-vdW-DF2, 0.50 (55%) in r²SCAN+rVV10, 0.35 (39%) in optB88-vdW and 0.16 (18%) in RPBE. On average rev-vdW-DF2 put the 7 from the gas 0.56 eV (77%) too low, the 5 splittings on the surface 0.29 eV (31%) too low and the 3 recombinations 0.28 eV (22%) too high. In rev-vdW-DF2, 29 differences between them of over 0.2 eV (0.87 on average) were 58% off, and 86% had the right sign. So rev-vdW-DF2 missed our pass mark (0.2 eV and 25%, with differences under 50% off and 85% right in sign). RPBE met it. Trends between faces are barely tested. No measured case had a halogen, a precursor or a large ligand, or was on Mo or a silicide.", "A random 162 steps were searched again on PET-MAD alone, about three times as hard and from another seed. In rev-vdW-DF2 its top was over 0.1 eV lower (about 14% of a typical barrier) in 24, and that much higher in 11. Only 10 of the lower ones were converged saddles that lead to the products, and those were at most 0.5 eV lower.", "As a test of the program alone, VASP made r²SCAN+rVV10 single points on the same structures for 1099 steps of smaller fragments without spin. Its barriers differed from our DFT code's by a mean 0.004 eV (0.6% of their mean size), and by at most 0.03."], "outcome": "The top is a saddle that was converged on DFT's forces, with a negative curvature along its mode. DFT relaxations from its two sides gave the structures before and after it. Those could stop at 0.05 eV/Å, so either may be a shelf and no true minimum.", "top_above_the_reactants_eV": {"rev-vdW-DF2": 1.26, "r²SCAN+rVV10": 1.27, "optB88-vdW": 1.31, "RPBE": 1.48, "range": "0.22 eV, 17% of their mean size (0.05 eV without RPBE)"}, "reaction_energy_eV": {"rev-vdW-DF2": 0.33, "r²SCAN+rVV10": 0.26, "optB88-vdW": 0.36, "RPBE": 0.55, "range": "0.29 eV, 77% of their mean size (0.10 eV without RPBE)", "signs": "agree"}, "rates": {"about": "By transition-state theory, at kT/h over the highest in free energy of the top and the two sides, with no tunnelling, diffusion or count of equivalent paths. Where two fragments meet, a constant is per site, and is to be multiplied by both coverages. The adsorbate's atoms vibrate harmonically on a rigid slab, with imaginary modes and those under 50 cm⁻¹ raised to that, which understates the entropy of what is loosely bound.", "°C": [200, 300, 400], "forward": {"rev-vdW-DF2_zero_point_change_to_the_top_eV": -0.15, "rev-vdW-DF2_prefactor_over_the_top_at_300_°C_per_s": "1.9e+12", "log10_rate_constant_per_s": {"rev-vdW-DF2": [0.4, 2.5, 4.0], "r²SCAN+rVV10": [0.3, 2.4, 3.9], "optB88-vdW": [-0.2, 2.0, 3.6], "RPBE": [-2.0, 0.5, 2.3], "range": [2.4, 2.0, 1.7], "range_without_RPBE": [0.6, 0.5, 0.4]}}, "backward": {"rev-vdW-DF2_zero_point_change_to_the_top_eV": -0.14, "rev-vdW-DF2_prefactor_over_the_top_at_300_°C_per_s": "3.2e+12", "log10_rate_constant_per_s": {"rev-vdW-DF2": [4.1, 5.6, 6.6], "r²SCAN+rVV10": [3.2, 4.9, 6.0], "optB88-vdW": [3.8, 5.3, 6.4], "RPBE": [4.0, 5.5, 6.5], "range": [0.9, 0.7, 0.6], "range_without_RPBE": [0.9, 0.7, 0.6]}}}, "in_rev-vdW-DF2": {"apart": {"CH3CH*": "C to 3 Ru; H to 1 Ru", "O*": "O to 3 Ru", "CH2CH*": "C to 3 Ru; H to 1 Ru; C to 1 Ru", "OH*": "O to 3 Ru"}, "along_the_path": {"before": {"eV_against_the_top_on_the_structures_mesh": -1.23, "parting_C3–H6_Å": 1.1, "forming_H6–O7_Å": 3.94, "bonded": "C to 3 Ru; H to 1 Ru; O to 3 Ru"}, "top": {"eV_against_the_top_on_the_structures_mesh": 0.0, "parting_C3–H6_Å": 1.45, "forming_H6–O7_Å": 1.35, "bonded": "C to 3 Ru; H to 1 Ru; C to 1 Ru; O to 2 Ru"}, "after": {"eV_against_the_top_on_the_structures_mesh": -0.64, "parting_C3–H6_Å": 2.24, "forming_H6–O7_Å": 0.98, "bonded": "C to 3 Ru; H to 1 Ru; C to 1 Ru; O to 2 Ru"}}, "at_the_top": {"bonds_to_the_slab_Å": {"C1–Ru(s)": [2.03, 2.1, 2.21], "H2–Ru(s)": [1.95], "C3–Ru(s)": [2.3], "O7–Ru(s)": [1.97, 1.98]}, "own_bonds_Å": {"C1–H2": 1.17, "C1–C3": 1.46, "C3–H4": 1.1, "C3–H5": 1.1}, "bader_charge_e": -1.07, "bader_charges_e": {"C1": -0.42, "H2": 0.01, "C3": -0.18, "H4": 0.07, "H5": 0.05, "H6": 0.31, "O7": -0.9}, "work_function_eV": {"clean": 5.2, "with_it": 4.86}, "d_band_centre_of_the_bonded_atoms_when_clean_eV": -1.37, "largest_move_of_a_slab_atom_Å": 0.14, "wavenumbers_cm-1": "1483i 156 223 310 332 352 399 497 531 591 622 773 960 1080 1130 1211 1273 1394 2292 2949 3027", "structure_Å": "C1 0.00 0.00 1.41; H2 0.54 -0.93 1.87; C3 -1.25 0.32 2.10; H4 -1.27 1.31 2.56; H5 -1.65 -0.46 2.76; H6 -2.45 0.73 1.42; O7 -3.72 1.21 1.38; Ru(s) -1.41 -0.13 -0.15; Ru(s) 0.86 1.25 0.06; Ru(s) 0.87 -1.51 0.04; Ru(s) -4.04 2.65 0.08; Ru(s) -4.10 -0.20 0.04"}}, "run_times": ["a search for a fragment's poses with the learned potential PET-MAD (62 atoms): 131 s on 16 vCPUs (AMD EPYC).", "a search for a step's saddles with the learned potential PET-MAD (63 atoms): 1,170 s on 16 vCPUs (AMD EPYC).", "rev-vdW-DF2 search for a saddle and its ends in our DFT code, with the learned potential PET-MAD choosing the steps (63 atoms): 1,055 s on 16 vCPUs (AMD EPYC).", "rev-vdW-DF2 relaxation of a slab in our DFT code (56 atoms): 27 s on 16 vCPUs (AMD EPYC).", "rev-vdW-DF2 single point on a slab in our DFT code, with a search for lower electronic states, 3 runs (56 to 63 atoms): 19 to 259 s each on 16 vCPUs (AMD EPYC).", "r²SCAN+rVV10 single point on a slab in our DFT code, with a search for lower electronic states, 2 runs (56 to 63 atoms): 134 to 279 s each on 16 vCPUs (AMD EPYC, Intel Xeon).", "optB88-vdW single point on a slab in our DFT code, with a search for lower electronic states, 2 runs (56 to 63 atoms): 45 to 148 s each on 16 vCPUs (AMD EPYC, Intel Xeon).", "RPBE single point on a slab in our DFT code, with a search for lower electronic states, 2 runs (56 to 63 atoms): 30 to 65 s each on 16 vCPUs (AMD EPYC, Intel Xeon).", "searches for saddles and their ends with a learned potential, and not DFT (63 atoms): 7 s on one shared H100.", "rev-vdW-DF2 force constants of an adsorbate by finite differences in our DFT code, 2 runs (63 atoms): 270 to 402 s each on 16 vCPUs (AMD EPYC, Intel Xeon)."]}